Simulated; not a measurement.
{"formula": "Hf3ZrSn2C2", "space_group": "P3m1", "property": "Bader charges", "method": {"name": "r²SCAN, with Bader's analysis of the density", "program": "our DFT code", "known_error": "In our tests on over 100 crystals, our DFT code's and VASP's mean charges of an element differed by 0.01 e in the median, and by about 0.3 e at most, in perchlorates, where our DFT code's match a calculation with all the electrons."}, "notes": ["A Bader charge is not an oxidation state: in a salt it's usually smaller, and in an alloy it also counts how the atoms share the space.", "Our own script averages the atoms' charges, and gives any maximum of the density on a bond between two like atoms of a non-metal or metalloid to those atoms.", "Electrons between the atoms, as in an electride, count as an atom's unless the density has a maximum there.", "The values leave out spin–orbit coupling."], "values": {"mean_charges_e": {"Hf": 1.65, "Zr": 1.57, "Sn": -0.99, "C": -2.26}, "mean_basin_volumes_Å3": {"Hf": 13.8, "Zr": 14.2, "Sn": 27.8, "C": 14.4}}, "structure": {"cell": {"a": 3.339, "c": 14.501}, "sites": [["Hf", "1a", 0, 0, 0], ["Hf", "1a", 0, 0, 0.3286], ["Hf", "1b", "1/3", "2/3", 0.4974], ["Zr", "1b", "1/3", "2/3", 0.8286], ["Sn", "1a", 0, 0, 0.6618], ["Sn", "1b", "1/3", "2/3", 0.1645], ["C", "1c", "2/3", "1/3", 0.4128], ["C", "1c", "2/3", "1/3", 0.9178]], "relaxed_in": "r²SCAN", "starting_structure": "a calculated one from the Open Quantum Materials Database"}, "ground_state": {"method": "r²SCAN", "program": "our DFT code", "energy_above_hull_meV_per_atom": 14, "magnetic_order": "none"}, "run_times": {"this_property": ["Our DFT code, r²SCAN single point with Bader charges (8 atoms, 900 k-points): 39 s on 4 vCPUs (AMD EPYC)."]}}